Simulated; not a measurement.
{"formula": "GeSi", "space_group": "F-43m", "property": "point defect", "of": {"defect": "interstitial W"}, "method": {"name": "DD-RSH-CAM supercell at one k-point, with the atoms relaxed from where r²SCAN left them after a search in PBEsol, and corrected for its size, with r²SCAN's changes of energy in a larger supercell of 128 atoms", "program": "VASP 6.6.1, with our DFT code for the band gap and the permittivities, our DFT code for the step to the valence-band top, our DFT code for the search for higher spins, and pydefect 0.10.1 for the correction", "known_error": "Only four levels of V to Ni in semiconductors were checked, which were 0.5 eV from measured ones on average and up to 1.2; those tests had no larger supercell, no relaxation in the hybrid and no 4d or 5d guest. This method failed a later check on impurities of many sorts, though it would have passed without the cases in Ge. It missed 6 of 24 measured levels, and we allowed at most a fifth. With each missed one put at a band edge, it was off by 19% of the gap on average, and a guess of mid-gap by 28%. That leaves out 82 more, which it hadn't settled or hadn't been run for. Of the 17 in hosts other than Ge it missed 3, and was off by 14%, against that guess's 25%. Any check of this hybrid's levels against measurement, here or in the notes, used r²SCAN's step from the supercell's highest filled level to the valence-band top. None was repeated with the hybrid's own step, which is used here. That step is calculated in our DFT code, and is taken to be the same in VASP."}, "notes": ["Where W has a partly filled d or f shell, its levels are less sure, since its starting structures and spins come from semilocal functionals, and a hybrid too can misplace such a shell.", "Spin–orbit coupling is left out, though it is strong in the 5d shell of W, so any level or spin that involves that shell is less sure."], "caution": "Some of these results are doubtful; see the notes after them.", "values": {"host_band_gap_eV": 1.01, "stable_charges": [1, 0], "transition_levels": [{"charges": "+1/0", "above_valence_band_eV": 0.35, "below_conduction_band_eV": 0.65}], "capture_of_a_carrier": {"charge_before": 1, "captures": "electron", "zero_phonon_line_eV": 0.65, "relaxation_energy_eV": 0.09, "mean_phonon_energy_meV": 31, "huang_rhys_factor": null, "classical_barrier_to_nonradiative_capture_eV": null, "emission_peak_if_radiative_eV": 0.56, "emission_width_at_300_K_eV": 0.17}}, "structure": {"cell": {"a": 5.545}, "sites": [["Ge", "4a", 0, 0, 0], ["Si", "4c", 0.25, 0.25, 0.25]], "relaxed_in": "r²SCAN", "starting_structure": "a calculated one from the Materials Project"}, "ground_state": {"method": "r²SCAN", "program": "our DFT code", "energy_above_hull_meV_per_atom": 13, "magnetic_order": "none"}, "notes_on_the_results": {"notes": ["Charges from +4 to −2 were calculated, in a supercell of 54 atoms whose images lie 11.8 Å apart. There, at one mean-value k-point, away from Γ, VASP relaxed 23 defect structures with PBEsol, and then, with r²SCAN, the best at each charge that the defect held. A relaxation stops, often at its first step in the second functional, once it is predicted to gain under 4 meV more in the first or 8 meV in the second, and that gain is counted. One that runs out of steps may have up to 50 meV left. The size correction (after Kumagai and Oba) uses a static permittivity of 13.0.", "VASP then relaxed the perfect cell and seven of the defect's structures in DD-RSH-CAM, on the same lattice. The perfect cell's atoms hardly moved. The valence-band top is the perfect cell's highest level, moved by DD-RSH-CAM's own step from its k-point to the true top, and the gap of 1.0 eV is DD-RSH-CAM's by our DFT code. The step from the perfect cell's highest filled level to the valence-band top is 0.23 eV, by two DD-RSH-CAM runs in our DFT code on r²SCAN's structures: the perfect supercell at its one k-point, and the crystal's own cell on a k-mesh. Having only one k-point shifts that level, usually downwards through the exact exchange, and counting the step from it cancels that error. DD-RSH-CAM's share of exact exchange falls from 100% at short range to 8% at long range, which is the inverse of the crystal's electronic permittivity, and is half way between at 0.4 Å.", "With r²SCAN, VASP also relaxed the states that are stable or nearly so in a larger supercell, of 128 atoms whose images lie 15.7 Å apart, and corrected them likewise. That changed their energies by 0.00 eV at +2, +0.06 eV at +1 and +0.01 eV at 0. DD-RSH-CAM wasn't run in that cell, and its energies at those charges are given the same changes.", "As the Fermi level rises through the gap, the defect's charge goes from +1 to 0. (+1/0) lies 0.35 eV above the valence-band top and 0.65 eV below the conduction-band bottom. No negative state was found to be stable in the gap (though the crossing (0/−1) lies only 0.31 eV inside the conduction band).", "Counting from the valence-band top, the study from r²SCAN's energies, in HSE06's gap of 1.1 eV, has (+1/0) at 0.37 eV. That puts (+1/0) 0.73 eV below HSE06's conduction-band bottom.", "At a charge of +1, with one unpaired electron and 58% of the atoms' spin on one W, it has 4 Si at 2.40 to 2.51 Å and 6 Ge at 2.79 to 2.85 Å. At a charge of 0, it has 4 Si at 2.41 to 2.48 Å and 6 Ge at 2.81 to 2.85 Å.", "Where a closed shell's last filled and first empty orbitals lay close in energy and were at least partly localised, our DFT code relaxed it in r²SCAN both without spin and as a triplet, in the first supercell. For the charge of 0, where they lay 0.86 eV apart, the triplet lies 0.69 eV higher than the closed shell once the spread carriers have moved with the band edges (0.57 eV higher before). For the charge of −2, where they lay 0.17 eV apart, the triplet was then relaxed in VASP too, and there it lies 0.03 eV higher than the closed shell. So the spin at −2 is unsure in r²SCAN. Our DFT code then ran DD-RSH-CAM on both spins, each held at its own structure in r²SCAN. In DD-RSH-CAM the triplet at 0 is 0.56 eV higher than the closed shell. At the closed shell's structure instead, the triplet lies 0.65 eV higher than the closed shell. In DD-RSH-CAM the triplet at −2 puts a carrier into a band. The spins' order may differ in the larger supercell, where they weren't compared. No state with opposed spins and no net moment was sought.", "The defect's own relaxation in DD-RSH-CAM gained 0.01 eV at +4, 0.01 eV at +3, 0.00 eV at +2, 0.01 eV at +1, 0.00 eV at 0, 0.00 eV at −1 and 0.01 eV at −2.", "At a charge of +1 the defect can capture an electron from the conduction-band bottom, which frees 0.65 eV. The atoms then move, by 1.3 amu^½ Å in mass-weighted distance, and give 0.09 eV to phonons, so the emission peaks at 0.56 eV. By the forces that set off that motion, the phonons' mean energy is 31 meV. That makes the band 0.12 eV wide at half its height in the cold, and 0.17 eV at 300 K. The classical barrier to capture and the Huang–Rhys factor are too sensitive to the small forces that were left on the initial structure to be given. Any error in DD-RSH-CAM's gap passes into these energies. Stiff modes rule the phonons' mean energy, so a Huang–Rhys factor made from it would be a lower bound. This isn't the light of a transition within W's own d or f shells, which wasn't calculated. This hybrid's light wasn't checked against measurement.", "Each charge's spin was chosen at a k-point that splits degenerate levels, and in PBEsol unless another came close there or a triplet was run as above, so a higher one may be the true one. Only its likeliest places were calculated, so a lower one may have been missed. Only the nearest neighbours are listed, so longer bonds may be left out.", "Another form of this crystal is 5 meV per atom lower, so this one may be unstable to a distortion that this supercell can't hold.", "The remaining notes are on the crystal's structure and ground state.", "At its size, the gap in r²SCAN is typically 20 to 40% too narrow, by our tests, and can be under half the real one."]}, "run_times": {"this_property": ["Our DFT code, r²SCAN DFPT permittivity and Born charges with their ground state (2 atoms, 7×7×7 k-mesh, 10×10×10 k-mesh for the density and further k-points of its own for the field's response): 20 s on 4 vCPUs (Intel Xeon Platinum 8488C).", "Our DFT code, RPA@r²SCAN dielectric matrix at one q-point with its ground state (2 atoms, 2×2×2 k-mesh, 383 empty bands, 150 eV screening cutoff): 2 s on 4 vCPUs (AMD EPYC).", "Our DFT code, DD-RSH-CAM single point (2 atoms, 7×7×7 k-mesh): 4 s on 16 vCPUs (AMD EPYC).", "Our DFT code, DD-RSH-CAM's screened stand-in single point with band energies (2 atoms, 7×7×7 k-mesh, bands at 3 k-points): 7 s on 16 vCPUs (AMD EPYC).", "Our DFT code, r²SCAN single point (2 atoms, 6×6×6 k-mesh): 2 s on 4 vCPUs (AMD EPYC 9R05).", "Our DFT code, HSE06 single point with band energies (2 atoms, 7×7×7 k-mesh, bands at 3 k-points): 6 s on 16 vCPUs (AMD EPYC).", "Our DFT code, r²SCAN single point with band energies (2 atoms, 432 k-points, bands at 4 k-points): 3 s on 4 vCPUs (Intel Xeon 6975P-C).", "Our DFT code, r²SCAN DFPT Γ-point phonons, permittivity and Born charges with their ground state (2 atoms, 7×7×7 k-mesh, 10×10×10 k-mesh for the density and further k-points of its own for the field's response): 12 s on 4 vCPUs (Intel Xeon 6975P-C).", "pydefect, finite-size charge corrections, 40 runs: 2 to 5 s each on 4 vCPUs, summing to 1.7 min.", "Our DFT code, r²SCAN relaxation of a supercell's atoms, to compare its spins, 4 runs (55 atoms, 1 k-point): from 23 s (1 step) to 2.5 min (spin-polarised, 5 steps) on 4 vCPUs (Intel Xeon), summing to 5.5 min.", "Our DFT code, DD-RSH-CAM single point of the perfect supercell for the step to the valence-band top (54 atoms, 1 k-point): 11 s on 16 vCPUs (Intel Xeon).", "Our DFT code, DD-RSH-CAM single point with band edges for the step to the valence-band top (2 atoms, 576 k-points): 10 s on 16 vCPUs (Intel Xeon).", "Our DFT code, DD-RSH-CAM single point of a supercell, to compare its spins, 5 runs (55 atoms, 1 k-point): from 78 s to 3.4 min (spin-polarised) on 4 vCPUs (Intel Xeon), summing to 13 min.", "Its runs, timed or not, include those on the perfect crystal, and the semilocal search for the defect's structures."]}}